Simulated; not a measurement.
{"formula": "FeSb3(PO4)6", "space_group": "R3", "property": "Bader charges", "method": {"name": "r²SCAN+U (U = 2.5 eV on Fe), with Bader's analysis of the density", "program": "our DFT code", "known_error": "In our tests on over 100 crystals, our DFT code's and VASP's mean charges of an element differed by 0.01 e in the median, and by about 0.3 e at most, in perchlorates, where our DFT code's match a calculation with all the electrons."}, "notes": ["Sites are numbered by element in the order of the structure's list, and are given only where an element's atoms differ by 0.05 e or more.", "A Bader charge is not an oxidation state: in a salt it's usually smaller, and in an alloy it also counts how the atoms share the space.", "Our own script averages the atoms' charges, and gives any maximum of the density on a bond between two like atoms of a non-metal or metalloid to those atoms.", "The values leave out spin–orbit coupling.", "The remaining notes are on the crystal's structure and ground state.", "In our tests on oxides, the gap in r²SCAN with a U missed measured ones by 0.5 eV on average, and was about as often too wide as too narrow.", "r²SCAN+U can choose the wrong magnetic order, or give one to a crystal that really has none."], "caution": "The crystal's structure or ground state is in some doubt; see the notes after the results.", "structure": {"cell": {"a": 8.29, "c": 22.41}, "sites": [["Fe", "3a", 0, 0, -0.0006], ["Sb", "3a", 0, 0, 0.2087], ["Sb", "3a", 0, 0, 0.5079], ["Sb", "3a", 0, 0, 0.715], ["P", "9b", 0.0418, 0.6669, 0.2743], ["P", "9b", 0.0488, 0.3788, 0.7743], ["O", "9b", 0.0084, 0.2006, 0.0504], ["O", "9b", 0.0371, 0.8288, 0.9477], ["O", "9b", 0.0805, 0.8597, 0.5582], ["O", "9b", 0.0925, 0.8692, 0.2583], ["O", "9b", 0.1489, 0.6881, 0.3329], ["O", "9b", 0.1669, 0.4689, 0.4365], ["O", "9b", 0.193, 0.4421, 0.826], ["O", "9b", 0.1929, 0.4462, 0.1246]], "relaxed_in": "r²SCAN+U (U = 2.5 eV on Fe)", "starting_structure": "a calculated one from the Alexandria database"}, "values": {"mean_charges_e": {"Fe": 2.13, "Sb": 3.29, "P": 3.91, "O": -1.48}, "charges_of_unlike_sites_e": {"O1": -1.52, "O2": -1.49, "O3": -1.47, "O4": -1.46, "O5": -1.48, "O6": -1.45, "O7": -1.47, "O8": -1.47}, "mean_basin_volumes_Å3": {"Fe": 7.2, "Sb": 8.5, "P": 2.8, "O": 15.7}}, "ground_state": {"method": "r²SCAN+U", "program": "our DFT code", "energy_above_hull_meV_per_atom": 0, "magnetic_order": "ferromagnetic", "kind_of_order_is_decided_in_this_method": false}, "notes_on_the_results": {"notes": ["The basins leave out 4% of the cell, where the density is under 0.001 electrons per bohr³.", "The remaining notes are on the crystal's structure and ground state.", "The magnetic order is undecided, since the lowest states are too close to rank with confidence. The spins lie 8.3 Å or more apart and hardly couple, so they would be paramagnetic at all but the lowest temperatures."]}, "run_times": {"this_property": ["Our DFT code, r²SCAN+U single point with Bader charges (34 atoms, 108 k-points, spin-polarised): 75 s on 16 vCPUs (AMD EPYC)."]}}